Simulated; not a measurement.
{"formula": "BaRuB", "space_group": "P4/nmm", "property": "plasma frequency and Fermi velocity", "method": {"name": "r²SCAN+rVV10", "program": "The DFT code and BoltzTraP2 26.3.1", "known_error": "In our tests on 28 metals, its plasma frequencies missed the measured ones by 13% in the median and were mostly too high, most of all in the magnets Fe and FeSn, at 1.7 and 2.6 times the measured."}, "notes": ["BoltzTraP2 interpolated the bands from 1156 irreducible k-points. The sums over the Fermi surface are at 300 K, without spin–orbit coupling. The plasma frequency is Drude's, unscreened. All electrons are taken to have one mean free path λ, which isn't calculated. Correlations that make electrons heavier are left out.", "These are the figures of the magnetic order that is given, and can change much with that order."], "caution": "Some of these results are doubtful; see the notes after them.", "structure": {"origin_choice": 2, "cell": {"a": 4.052, "c": 9.221}, "sites": [["Ba", "2c", 0.25, 0.25, 0.2789], ["Ru", "2a", 0.75, 0.25, 0], ["B", "2c", 0.25, 0.25, 0.9353]], "relaxed_in": "r²SCAN+rVV10", "starting_structure": "a calculated one from the Alexandria database"}, "values": {"plasma_frequency_eV": 2.55, "rms_fermi_velocity_1e5_m_per_s": 3.42, "resistivity_times_mean_free_path_1e-16_ohm_m2": 26.8, "lowest_plasma_frequency_eV": 0.18, "highest_plasma_frequency_eV": 3.12, "resistivity_times_mean_free_path_along_best_axis_1e-16_ohm_m2": 17.9, "resistivity_times_mean_free_path_along_worst_axis_1e-16_ohm_m2": null}, "ground_state": {"method": "r²SCAN+rVV10", "program": "dft", "energy_above_hull_meV_per_atom": 0, "magnetic_order": "antiferromagnetic", "kind_of_order_is_decided_in_this_method": false}, "notes_on_the_results": {"notes": ["The plasma frequency is 3.12 eV in the ab plane and 0.18 along c, with a root mean square of 2.55. On their own k-mesh, these sums have 0.54 states per eV and atom at the Fermi level.", "The resistivity times λ is 17.9 × 10⁻¹⁶ Ω m² in the ab plane and 3300 along c, with a harmonic mean of 26.8. A product of over 999 isn't given as a value, since it is only rough, and the k-mesh's noise can make it far too low.", "A plasma frequency under 0.2 eV may be mostly the k-mesh's noise.", "The remaining notes are on the crystal's structure and ground state.", "The magnetic order is undecided, since the lowest states are too close to rank with confidence. Each spin is spread over several atoms or lies between them. The spin density's absolute value adds up to 0.66 μB per formula unit, and the moments within atomic spheres, without their signs, to 0.11. The state that counts as parallel spins has a net moment of 0.78 μB per formula unit. DFT often gives a metal weak moments that the real one lacks, so this one's may not be real."]}, "run_times": {"this_property": ["r²SCAN+rVV10 single point with band energies, 2 runs (12 atoms, 288 k-points, spin-polarised): 1.9 min (bands at 40 k-points) and 2.1 min (bands at 84 k-points) on 4 vCPUs (Intel Xeon).", "r²SCAN+rVV10 single point with band energies, 8 runs (12 atoms, 288 k-points, spin-polarised): from 41 s (bands at 200 k-points) to 2.0 min (bands at 578 k-points) on 16 vCPUs, summing to 7.9 min.", "BoltzTraP2, band interpolation and Boltzmann transport, 5 runs (12 atoms, 20 bands): from 4 s (459 irreducible k-points) to 13 s (1,156 irreducible k-points) on 4 vCPUs, summing to 35 s.", "Together these used 2.4 vCPU-hours."]}}